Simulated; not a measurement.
{"material": "amorphous SiO₂/largely crystalline HfO₂ with an oxide layer of 75% Na and 25% In", "family": "dipole layers between amorphous silica and largely crystalline hafnia", "design": {"dopant": "In", "codopant": "Na", "share": 75}, "added_cations_1e14_per_cm2": {"In": 1.81, "Na": 5.44}, "method": "Learned potentials made this structure. NEP89 quenched the two films, and PET-MAD relaxed them, and then, with every mass set to 25 u, melted the middle of the stack at 5000 K, held it at 3200 K for 4.5 ps, cooled it to 1400 K in 9 ps and then to 100 K, and relaxed it. r²SCAN at 500 eV (PAW, Γ point, dipole correction) then relaxed it for up to 12 steps, towards 0.12 eV/Å. Atoms tagged 0 stayed where the potentials put them, and those tagged 2 moved as one body. The undoped stacks' and crystalline oxides' values were calculated beforehand in the DFT code, with the same PAW files. A threshold shift is the vacuum step of a blank, which is the same stack with a layer of HfO₂, less this stack's.", "check_against_measurements": "This method missed its check: for six elements, differences between mean shifts were 0.32 V off, where 0.25 was allowed and predicting no change gives 0.44. That supports a large change's direction, and not its size. The other quantities are unchecked. No measured shift was compared for In. No measured shift was compared for Na.", "limits": "There is no silicon channel, gate metal or fixed charge, and the layer was put at the interface by hand. The potentials have no explicit long-range electrostatics. PET-MAD's energies favour large dipoles more than r²SCAN's do, so it probably exaggerates differences between layers. The slab's free faces can set its gap. The melt's height is fixed by an assumed volume for each oxide, which the added thickness mostly repeats.", "note": "This is one small glass. Its step scatters from glass to glass by 0.6 to 1.2 V, depending on the layer, so only the mean of many is a prediction. A state's shares are as the DFT code divides it among the atoms, and another division would give other shares.", "zero_of_the_shifts": "The blank only adds HfO₂ to HfO₂, which should shift nothing, yet its vacuum step lies 0.26 ± 0.05 V from that of the stack with no layer, for an unknown cause. So the zero of these shifts is unsure by about that much, and those from the blank were mostly more negative than the measured ones.", "threshold_shift_of_all_cells_V": {"mean": -1.382, "standard_error": 0.087, "cells": 126, "mean_from_the_stack_with_no_layer": -1.115}, "r2SCAN": {"vacuum_step_hafnia_less_silica_eV": -0.41, "slab_gap_eV": 3.699, "highest_filled_state_shares": {"O": 0.93, "Si": 0.06, "Hf": 0.0, "Na": 0.01, "In": 0.0}, "lowest_empty_state_shares": {"O": 0.57, "Si": 0.09, "Hf": 0.05, "Na": 0.19, "In": 0.09}, "threshold_shift_V": -1.518, "largest_force_left_eV_per_angstrom": 0.077, "dopants": {"In": {"effective_coordination_number": 4.6, "oxygen_bond_angstrom": 2.097, "share_of_its_oxygens_on_Si": 0.33, "share_of_its_oxygens_on_Hf": 0.67}, "Na": {"effective_coordination_number": 4.02, "oxygen_bond_angstrom": 2.446, "share_of_its_oxygens_on_Si": 0.42, "share_of_its_oxygens_on_Hf": 0.68}}, "Si_O_Si_bridges": 45, "oxygens_on_one_Si": 6, "O_O_bonds": 0}, "structure_from_the_learned_potentials": {"cell_angstrom": [10.5, 10.5, 28.0], "elements": "O O O O Si O O Si Si Si O O Si O O O O Si Si O O O O O Si Si O Si O O O O O Si Si Si O Si Si Si Si O O O O O O Si O O O O O O O O O O Si Si Si O O Si O O Si O O O Si O O O O O Hf O O Hf O O O O Hf O O O O O O O Hf O Hf O Hf O O Hf O O Hf Hf Hf Hf O Hf Hf O O Hf O O Hf O O O O O O Hf Hf O Hf O O O O O Hf Hf Hf O O Hf O Hf O O Hf O O O O Na In Na O O O Na Na Na Na In O O", "tags": "10110100000110001001000101100101011111111000110110010101111011101001000121111222212212211111221112221112111221121212212121112112121222221221122211111111111111", "positions_angstrom": [[1.402, 6.698, 10.67], [8.428, 9.501, 7.239], [1.128, 2.464, 9.535], [1.85, 9.01, 12.326], [6.46, 1.243, 5.762], [8.553, 8.222, 11.982], [7.334, 5.438, 5.479], [0.918, 10.482, 6.276], [5.293, 10.36, 8.007], [8.407, 6.592, 5.938], [3.147, 2.494, 5.845], [7.21, 6.008, 14.521], [7.252, 8.28, 11.135], [2.041, 4.934, 5.816], [6.105, 4.55, 7.729], [6.341, 0.931, 7.355], [5.116, 0.048, 9.603], [0.314, 2.493, 8.089], [7.405, 8.448, 7.934], [1.768, 9.125, 9.826], [0.814, 1.424, 6.999], [8.409, 8.034, 5.107], [5.873, 8.886, 7.546], [4.597, 5.336, 9.844], [0.693, 5.272, 6.683], [5.35, 0.182, 11.206], [5.906, 1.692, 11.778], [3.574, 0.929, 5.891], [9.287, 2.164, 8.482], [5.566, 2.979, 9.674], [3.861, 0.274, 7.366], [3.906, 0.1, 11.899], [2.281, 0.068, 5.378], [0.398, 9.132, 8.942], [2.231, 8.079, 10.979], [9.32, 4.529, 11.475], [4.526, 5.471, 12.506], [0.372, 6.371, 9.428], [9.033, 1.061, 9.651], [8.821, 5.828, 14.442], [2.475, 0.042, 12.605], [7.872, 6.982, 7.43], [10.147, 10.115, 5.328], [5.003, 0.852, 5.092], [6.296, 9.514, 11.726], [10.099, 7.75, 9.13], [0.218, 3.897, 7.348], [6.788, 2.512, 10.642], [1.666, 1.344, 11.957], [9.927, 5.966, 5.912], [1.153, 6.205, 7.911], [6.291, 6.932, 11.185], [7.592, 0.254, 5.102], [9.719, 1.405, 11.081], [3.555, 4.084, 7.856], [7.472, 1.216, 9.928], [3.768, 7.61, 11.039], [7.908, 3.634, 11.124], [0.618, 2.198, 11.078], [6.264, 4.364, 6.097], [4.802, 6.313, 11.139], [9.81, 10.226, 9.321], [9.816, 5.283, 10.079], [4.898, 4.13, 8.77], [0.146, 3.568, 11.841], [6.743, 2.852, 5.648], [3.355, 4.049, 6.23], [9.145, 5.384, 12.824], [0.94, 9.397, 7.48], [4.732, 4.597, 5.542], [8.635, 9.6, 5.63], [7.454, 8.576, 9.53], [4.559, 9.514, 21.092], [8.374, 6.095, 17.349], [0.642, 4.264, 19.025], [5.903, 4.327, 18.946], [9.644, 4.361, 17.517], [7.328, 0.767, 22.852], [2.03, 9.512, 20.886], [0.788, 2.514, 22.474], [7.328, 7.77, 22.864], [9.27, 4.499, 15.329], [7.328, 4.262, 22.858], [4.885, 4.268, 22.9], [4.467, 0.735, 17.732], [4.884, 7.762, 22.903], [4.564, 2.516, 21.087], [8.445, 7.83, 19.225], [5.907, 0.769, 19.157], [8.425, 4.247, 19.214], [3.156, 4.098, 18.992], [4.691, 4.239, 15.328], [6.033, 2.514, 22.481], [9.806, 9.513, 21.095], [4.506, 4.421, 17.369], [0.775, 8.931, 16.866], [6.955, 2.552, 18.816], [4.886, 0.766, 22.903], [7.279, 6.022, 20.903], [6.032, 9.514, 22.484], [8.518, 9.503, 17.21], [3.181, 7.787, 19.169], [9.513, 0.941, 17.33], [0.783, 6.014, 22.477], [1.721, 2.472, 18.674], [1.773, 9.344, 18.771], [5.672, 6.073, 17.195], [3.445, 7.764, 21.372], [6.028, 6.015, 22.484], [0.414, 5.987, 17.196], [5.711, 9.644, 17.177], [8.692, 7.766, 21.385], [2.796, 1.855, 16.977], [7.278, 9.516, 20.899], [7.013, 6.087, 18.804], [4.562, 6.016, 21.084], [10.14, 4.268, 22.905], [8.421, 0.802, 19.196], [2.081, 7.767, 22.85], [10.236, 0.675, 15.47], [9.808, 6.018, 21.091], [1.776, 5.962, 18.757], [7.11, 9.547, 18.767], [3.142, 0.767, 19.285], [3.448, 4.265, 21.369], [8.204, 2.547, 17.185], [5.433, 2.487, 17.301], [2.035, 2.517, 20.886], [4.544, 7.731, 15.352], [2.081, 4.261, 22.843], [4.491, 7.82, 17.381], [3.45, 0.764, 21.369], [8.696, 4.266, 21.384], [10.141, 0.766, 22.903], [9.811, 2.518, 21.091], [0.786, 9.512, 22.476], [0.64, 0.599, 18.57], [8.698, 0.765, 21.381], [2.081, 0.762, 22.84], [3.12, 6.073, 17.224], [9.703, 7.71, 17.479], [2.032, 6.021, 20.89], [10.139, 7.762, 22.908], [7.283, 2.52, 20.897], [9.569, 7.18, 14.993], [7.119, 8.387, 15.303], [1.702, 0.2, 15.962], [7.026, 3.666, 15.517], [5.918, 7.84, 18.933], [2.59, 0.326, 14.154], [3.17, 9.602, 17.226], [9.978, 8.84, 13.412], [4.273, 3.188, 13.228], [0.002, 2.772, 14.581], [1.654, 7.015, 15.551], [5.154, 6.043, 14.423], [0.584, 7.706, 19.057], [0.266, 2.677, 17.175]]}, "structure_after_r2SCAN": {"cell_angstrom": [10.5, 10.5, 28.0], "elements": "O O O O Si O O Si Si Si O O Si O O O O Si Si O O O O O Si Si O Si O O O O O Si Si Si O Si Si Si Si O O O O O O Si O O O O O O O O O O Si Si Si O O Si O O Si O O O Si O O O O O Hf O O Hf O O O O Hf O O O O O O O Hf O Hf O Hf O O Hf O O Hf Hf Hf Hf O Hf Hf O O Hf O O Hf O O O O O O Hf Hf O Hf O O O O O Hf Hf Hf O O Hf O Hf O O Hf O O O O Na In Na O O O Na Na Na Na In O O", "tags": "10110100000110001001000101100101011111111000110110010101111011101001000121111222212212211111221112221112111221121212212121112112121222221221122211111111111111", "positions_angstrom": [[1.371, 6.658, 10.66], [8.428, 9.501, 7.239], [1.152, 2.404, 9.506], [1.839, 8.962, 12.282], [6.46, 1.243, 5.762], [8.435, 8.21, 12.068], [7.334, 5.438, 5.479], [0.918, 10.482, 6.276], [5.293, 10.36, 8.007], [8.407, 6.592, 5.938], [3.147, 2.494, 5.845], [7.057, 5.656, 14.125], [7.192, 8.232, 11.139], [2.041, 4.934, 5.816], [6.105, 4.55, 7.729], [6.341, 0.931, 7.355], [5.131, 0.035, 9.582], [0.314, 2.493, 8.089], [7.405, 8.448, 7.934], [1.769, 9.083, 9.798], [0.814, 1.424, 6.999], [8.409, 8.034, 5.107], [5.873, 8.886, 7.546], [4.6, 5.408, 9.705], [0.693, 5.272, 6.683], [5.338, 0.149, 11.176], [5.936, 1.633, 11.739], [3.574, 0.929, 5.891], [9.287, 2.164, 8.482], [5.518, 2.964, 9.681], [3.861, 0.274, 7.366], [3.847, 0.143, 11.741], [2.281, 0.068, 5.378], [0.394, 9.109, 8.935], [2.216, 8.031, 10.95], [9.32, 4.457, 11.291], [4.383, 5.271, 12.27], [0.368, 6.352, 9.396], [9.023, 1.035, 9.624], [8.654, 5.509, 14.148], [2.47, -0.018, 12.522], [7.872, 6.982, 7.43], [10.147, 10.115, 5.328], [5.003, 0.852, 5.092], [6.206, 9.448, 11.73], [10.086, 7.733, 9.128], [0.218, 3.897, 7.348], [6.776, 2.454, 10.576], [1.621, 1.308, 11.959], [9.927, 5.966, 5.912], [1.153, 6.205, 7.911], [6.242, 6.886, 11.176], [7.592, 0.254, 5.102], [9.698, 1.376, 11.058], [3.555, 4.084, 7.856], [7.456, 1.158, 9.86], [3.752, 7.587, 10.99], [7.918, 3.56, 10.984], [0.61, 2.148, 11.035], [6.264, 4.364, 6.097], [4.756, 6.269, 11.068], [9.813, 10.21, 9.3], [9.829, 5.195, 9.904], [4.898, 4.13, 8.77], [0.153, 3.543, 11.729], [6.743, 2.852, 5.648], [3.355, 4.049, 6.23], [9.115, 5.391, 12.545], [0.94, 9.397, 7.48], [4.732, 4.597, 5.542], [8.635, 9.6, 5.63], [7.446, 8.551, 9.539], [4.377, 9.007, 20.563], [8.206, 5.568, 16.863], [0.454, 3.772, 18.522], [5.722, 3.832, 18.43], [9.481, 3.87, 17.018], [7.146, 0.26, 22.322], [1.848, 9.005, 20.356], [0.606, 2.007, 21.945], [7.146, 7.263, 22.334], [9.111, 4.082, 14.841], [7.146, 3.756, 22.328], [4.703, 3.761, 22.371], [4.321, 0.26, 17.241], [4.702, 7.255, 22.374], [4.381, 2.009, 20.558], [8.255, 7.344, 18.682], [5.747, 0.268, 18.652], [8.242, 3.715, 18.693], [2.976, 3.616, 18.524], [4.531, 3.721, 14.868], [5.851, 2.008, 21.951], [9.624, 9.006, 20.565], [4.316, 3.882, 16.899], [0.636, 8.442, 16.337], [6.802, 2.057, 18.288], [4.704, 0.26, 22.374], [7.097, 5.516, 20.373], [5.85, 9.007, 21.954], [8.353, 9.042, 16.662], [3.0, 7.285, 18.645], [9.326, 0.452, 16.804], [0.601, 5.508, 21.947], [1.546, 1.996, 18.196], [1.591, 8.83, 18.272], [5.482, 5.581, 16.661], [3.263, 7.257, 20.842], [5.845, 5.508, 21.954], [0.257, 5.48, 16.673], [5.555, 9.158, 16.658], [8.51, 7.259, 20.856], [2.682, 1.496, 16.572], [7.096, 9.009, 20.369], [6.827, 5.594, 18.278], [4.38, 5.509, 20.554], [9.958, 3.761, 22.376], [8.264, 0.314, 18.654], [1.899, 7.26, 22.32], [10.097, 0.179, 14.931], [9.626, 5.511, 20.561], [1.594, 5.468, 18.234], [6.948, 9.045, 18.234], [2.971, 0.269, 18.779], [3.266, 3.758, 20.839], [8.04, 2.045, 16.633], [5.311, 1.985, 16.789], [1.853, 2.01, 20.356], [4.263, 7.344, 14.891], [1.899, 3.754, 22.314], [4.308, 7.358, 16.91], [3.268, 0.258, 20.84], [8.514, 3.76, 20.854], [9.959, 0.259, 22.374], [9.628, 2.011, 20.562], [0.604, 9.005, 21.946], [0.485, 0.097, 18.005], [8.516, 0.259, 20.851], [1.899, 0.255, 22.31], [2.953, 5.556, 16.718], [9.527, 7.223, 16.917], [1.85, 5.514, 20.361], [9.957, 7.256, 22.378], [7.101, 2.013, 20.367], [9.369, 6.837, 14.783], [6.868, 8.219, 14.592], [1.538, -0.192, 15.613], [6.856, 3.079, 14.949], [5.739, 7.348, 18.421], [2.719, 0.256, 14.047], [3.009, 9.144, 16.759], [9.86, 8.763, 13.543], [4.022, 2.884, 12.846], [-0.087, 2.353, 14.207], [1.555, 6.561, 15.062], [5.026, 5.606, 14.224], [0.408, 7.206, 18.533], [0.102, 2.181, 16.647]]}, "run_times": ["melt and quench of 2 cells with the learned potential PET-MAD, 64 runs (158 atoms): 2,750 to 7,012 s each on 4 vCPUs (AMD EPYC, Intel Xeon).", "r²SCAN relaxation, 126 runs (158 atoms): 117 to 786 s each on 16 vCPUs (AMD EPYC, Intel Xeon).", "HSE06 single point, 4 runs (158 atoms): 365 to 646 s each on 16 vCPUs (AMD EPYC)."]}